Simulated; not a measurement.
{"property": "segregation of a dopant, solute or vacancy to a planar fault", "host": "Rh", "host_structure": "fcc", "fault": "intrinsic stacking fault on (1 1 1)", "guest": "Pb on a site of Rh", "series": ["Guests on sites of Rh at the intrinsic stacking fault on (1 1 1) in fcc Rh"], "definition": "A segregation energy is that of the cell with the guest at a site, less that with it at the reference, 12.1 Å from the fault's middle. A negative one means that the fault binds the guest.", "method": "r²SCAN, with plane waves and PAW, in a fixed periodic cell of 132 sites, in which the faults lie 24 Å apart and the guest 9.3 Å from its images. The learned potential PET-MAD, which knows no charge, relaxed 15 starts, with the guest or its neighbours pushed off each site. r²SCAN relaxed every atom, from each ideal site, keeping each start's symmetry. The plane waves faded out smoothly about a cutoff of 450 eV, with Gaussian smearing of 0.2 eV, and energies are taken to zero width. It was relaxed on 4×4×1 k-points, and its energy is on 7×7×2. The DFT code's search for lower electronic states ran on each final structure, on the coarser mesh, and included magnetic ones. PBEsol and RPBE repeated the main sites as single points on r²SCAN's structures, at 360 and 360 eV. The structures were scaled by 0.995 for PBEsol and 1.014 for RPBE, which brings the pure host to that functional's own volume. There is no spin–orbit coupling, and no vibration or temperature. Neighbours are listed out to 3.28 Å, or to 1.22 times the nearest one's distance if that is more.", "known_errors": "No segregation energy has been checked directly. The changes that they imply in an intrinsic fault's energy missed their check against four measured alloys of Cu and Ag, with 5 to 10% of solute: all fell, as measured, but the median error was 75% (8 mJ/m²), and the three of Cu fell too far. Wider or longer cells, or denser k-meshes, moved the energies of ten substitutional solutes in nonmagnetic elemental metals by 0.005 eV (5%) on average, and at most by 0.02. Larger cells weren't tried in compounds. A search with three times the starts and no symmetry changed one of 13 cases drawn at random, none of them an interstitial, by over 0.01 eV. That was Ni in TiN, by 0.06, which can leave its site in several directions. A metal's expansion is an estimate, corrected by the finer mesh's stress and a guessed stiffness, and can differ by 0.05 Å from its relaxed structure's.", "segregation_energy_on_the_site_nearest_the_fault's_middle_eV": {"r2SCAN": -0.108, "PBEsol": -0.094, "RPBE": -0.086}, "agreement": "The methods agree on the sign. They span 0.022, or 23% of their mean size.", "sites": [{"height_ang": -1.11, "segregation_energy_eV": {"r2SCAN": -0.108, "PBEsol": -0.094, "RPBE": -0.086}, "r2SCAN": {"without_the_guest": {"stacking": "hexagonal", "neighbours_ang": "9 Rh at 2.687, 3 Rh at 2.702", "bader_charge_e": -0.01}, "neighbours_ang": "6 Rh at 2.751, 3 Rh at 2.763, 3 Rh at 2.768", "move_off_the_site_ang": 0.02, "bader_charge_e": 0.6, "segregation_on_the_coarser_mesh_eV": -0.158}}, {"height_ang": -3.3, "segregation_energy_eV": {"r2SCAN": -0.014, "PBEsol": -0.005, "RPBE": -0.006}, "r2SCAN": {"without_the_guest": {"stacking": "cubic", "neighbours_ang": "6 Rh at 2.684, 6 Rh at 2.688", "bader_charge_e": 0.01}, "neighbours_ang": "6 Rh at 2.746, 6 Rh at 2.764", "move_off_the_site_ang": 0.0, "bader_charge_e": 0.61, "segregation_on_the_coarser_mesh_eV": -0.052}}, {"height_ang": -5.49, "segregation_energy_eV": {"r2SCAN": 0.037}, "r2SCAN": {"without_the_guest": {"stacking": "cubic", "neighbours_ang": "3 Rh at 2.683, 9 Rh at 2.688", "bader_charge_e": 0.0}, "neighbours_ang": "6 Rh at 2.749, 6 Rh at 2.764", "move_off_the_site_ang": 0.0, "bader_charge_e": 0.6, "segregation_on_the_coarser_mesh_eV": 0.018}}, {"height_ang": -9.88, "segregation_energy_eV": {"r2SCAN": -0.01}, "r2SCAN": {"without_the_guest": {"stacking": "cubic", "neighbours_ang": "12 Rh at 2.688", "bader_charge_e": 0.0}, "neighbours_ang": "6 Rh at 2.748, 6 Rh at 2.764", "move_off_the_site_ang": 0.0, "bader_charge_e": 0.6, "segregation_on_the_coarser_mesh_eV": -0.01}}, {"height_ang": 12.07, "role": "the reference", "stands_at_eV": 0.0, "r2SCAN": {"without_the_guest": {"stacking": "cubic", "neighbours_ang": "12 Rh at 2.688", "bader_charge_e": 0.0}, "neighbours_ang": "6 Rh at 2.749, 6 Rh at 2.764", "move_off_the_site_ang": 0.0, "bader_charge_e": 0.6}}], "change_in_the_fault's_energy_for_each_percent_of_those_sites_mJ_per_m2": {"about": "It's an estimate for dilute guests spread at random, with no segregation. One part sums the energies on the 6 atomic planes of Rh nearest the fault, and is uncertain by about 1.5, from the reference alone. The other is from the fault's own stress, as each per cent changes the lattice by +0.199%, taken as alike along all axes.", "r2SCAN": -7.4, "its_parts": {"from_the_sites": -4.4, "from_the_lattice": -3.1}}, "relaxation_volume_at_the_reference_from_the_cell's_pressure_r2SCAN_ang3": 8.2, "clean_fault_r2SCAN": {"energy_mJ_per_m2": 248, "expansion_along_the_normal_ang": 0.0, "volume_for_each_site_ang3": 13.73}, "perfect_crystal_r2SCAN": {"space_group": "Fm-3m (225)", "unstrained_cell_to_which_the_indices_refer": {"a_ang": 3.801, "b_ang": 3.801, "c_ang": 3.801, "alpha": 90.0, "beta": 90.0, "gamma": 90.0}, "bulk_modulus_at_fixed_shape_and_sites_GPa": 281}, "structures_r2SCAN": {"about": "The atoms are those nearest the guest, in Å from it, with z along the fault's normal.", "cell_ang": [[8.063, -4.655, 0.0], [0.0, 9.311, 0.0], [0.0, 0.0, 24.144]], "at_a_height_of_-1.11_ang": ["Pb 0.000 0.000 0.000", "Rh 1.369 2.387 -0.019", "Rh 2.751 -0.008 -0.019", "Rh -1.382 -2.379 -0.019", "Rh 1.382 -2.379 -0.019", "Rh -2.751 -0.008 -0.019", "Rh -1.369 2.387 -0.019", "Rh 1.387 0.801 2.251", "Rh 0.000 -1.602 2.251", "Rh -1.387 0.801 2.251", "Rh 1.374 0.793 -2.268", "Rh 0.000 -1.587 -2.268", "Rh -1.374 0.793 -2.268", "Rh -2.686 -1.551 2.207", "Rh 2.686 -1.551 2.207", "Rh 0.000 3.101 2.207", "Rh -2.684 -1.550 -2.219", "Rh 2.684 -1.550 -2.219", "Rh 0.000 3.099 -2.219", "Rh 0.000 0.000 4.397", "Rh 4.025 2.324 -0.016", "Rh 0.000 -4.648 -0.016", "Rh -4.025 2.324 -0.016", "Rh 1.347 -3.884 2.209", "Rh -2.690 3.109 2.209", "Rh 1.343 -3.886 -2.225", "Rh -2.694 3.106 -2.225", "Rh -1.346 -0.777 -4.418", "Rh 0.000 1.554 -4.418", "Rh 1.346 -0.777 -4.418"], "at_the_reference": ["Pb 0.000 0.000 0.000", "Rh 1.374 2.380 0.000", "Rh 2.749 0.000 0.000", "Rh -1.374 -2.380 0.000", "Rh 1.374 -2.380 0.000", "Rh -2.749 0.000 0.000", "Rh -1.374 2.380 0.000", "Rh 1.375 0.794 -2.262", "Rh -1.375 -0.794 2.262", "Rh 1.375 -0.794 2.262", "Rh 0.000 -1.588 -2.262", "Rh 0.000 1.588 2.262", "Rh -1.375 0.794 -2.262", "Rh 2.683 1.549 2.201", "Rh -2.683 -1.549 -2.201", "Rh 0.000 -3.098 2.201", "Rh 2.683 -1.549 -2.201", "Rh -2.683 1.549 2.201", "Rh 0.000 3.098 -2.201", "Rh 4.032 2.328 0.000", "Rh 0.000 4.655 0.000", "Rh 4.032 -2.328 0.000", "Rh 2.696 -3.106 2.207", "Rh 1.342 -3.888 -2.207", "Rh -1.342 3.888 2.207", "Rh -2.696 3.106 -2.207", "Rh 1.346 0.777 4.412", "Rh -1.346 -0.777 -4.412", "Rh 0.000 -1.554 4.412", "Rh 1.346 -0.777 -4.412"]}, "run_times": ["r²SCAN relaxation of the perfect crystal, in the DFT code (1 atoms): 13 s on 8 vCPUs (AMD EPYC).", "r²SCAN relaxation of a fault, with single points of it and of the perfect crystal, in the DFT code (11 atoms): 267 s on 16 vCPUs (AMD EPYC).", "a search of a guest's sites and forms on the learned potential PET-MAD (132 atoms): 55 s on 16 vCPUs (AMD EPYC).", "r²SCAN runs of the wide cell without a guest, in the DFT code, 2 runs (132 atoms): 83 to 260 s each on 16 vCPUs (AMD EPYC).", "r²SCAN relaxation and single point of a guest at one site, in the DFT code, 5 runs (132 atoms): 1,327 to 2,587 s each on 16 vCPUs (AMD EPYC).", "PBEsol search for the perfect crystal's volume, in the DFT code (1 atoms): 7 s on 8 vCPUs (AMD EPYC).", "PBEsol single points on r²SCAN's structures, in the DFT code, 3 runs (132 atoms): 448 to 901 s each on 16 vCPUs (AMD EPYC, Intel Xeon).", "RPBE search for the perfect crystal's volume, in the DFT code (1 atoms): 8 s on 8 vCPUs (AMD EPYC).", "RPBE single points on r²SCAN's structures, in the DFT code, 3 runs (132 atoms): 365 to 1,035 s each on 16 vCPUs (AMD EPYC, Intel Xeon)."]}